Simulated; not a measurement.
{"formula": "Si", "space_group": "Fd-3m", "property": "the gap and the moments in HISS, a hybrid with two range separations", "method": {"name": "a middle-range hybrid, starting from the crystal as relaxed in r²SCAN", "program": "dft", "run_in": "HISS", "in_general": "HISS has exact exchange only at middle range (Lucero et al., 2012). Spin–orbit coupling and zero-point motion are left out. Allowing for those, in our tests it usually beat HSE06 in main-group semiconductors above 1.5 eV (tetrahedral ones mostly within 0.3), copper and silver halides, and wide-gap ionic crystals, though there it stays too narrow. Narrower gaps were too wide, and transition-metal oxides' by up to 3 eV. The DFT code gives the levels and the moments, and our own scripts find the band edges among them.", "caveats": ["The authors of HISS fitted its three parameters partly to the band gaps of a small set of solids, and this crystal may have been among them."]}, "notes": ["The DFT code calculated the crystal as relaxed in r²SCAN, with no atom moved, in HISS, which has exact exchange only at middle range, on PBE: at most 36%, where two electrons are 0.8 Å apart, and none where they meet or are far apart."], "values": {"band_gap_by_HISS_in_eV": 1.42, "excess_of_the_least_direct_gap_over_the_band_gap_by_HISS_in_eV": 2.28}, "structure": {"origin_choice": 2, "cell": {"a": 5.444}, "sites": [["Si", "8a", 0.125, 0.125, 0.125]], "relaxed_in": "r²SCAN", "starting_structure": "a measured one from the Crystallography Open Database"}, "notes_on_the_results": {"notes": ["Band gap (HISS): 1.42 eV, indirect, from Γ to a point near k = (0.86, 0, 0). The least direct gap is 3.70 eV, at Γ. r²SCAN's own gap is 0.77 eV, and its least direct gap is 2.74 eV. Here k is in the reciprocal axes of the conventional cell."]}, "run_times": {"this_calculation": ["HISS single point with band energies (2 atoms, 7×7×7 k-mesh, bands at 3 k-points): 4 s on 16 vCPUs (AMD EPYC)."]}}